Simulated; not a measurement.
{"formula": "BaSr4", "space_group": "C2/m", "property": "relaxed structure and formation energy", "method": {"name": "r²SCAN", "program": "dft", "known_error": "On alloys and other crystals with few anions or none in our tests, it missed measured formation enthalpies by 0.05 eV per atom and volumes by 1.5% on average. Its competing phases and elements may have used any of our builds. Put on one zero, their energies agreed within 0.13 meV per atom in nine of ten, but about one magnetic run in fifty ended in another state."}, "notes": ["A learned potential took the relaxation's first steps, and DFT finished it. No distortion of lower symmetry was looked for, except any that an order of spins or orbitals brings, so the crystal may be unstable against one.", "The hull is built from a list of measured and predicted phases of these elements, in the same method. Most of those were relaxed by a learned potential and then loosely by DFT, which in a few left the potential's cell as it was.", "The states at the Fermi level are averaged over about 0.1 eV.", "A label such as Sr1 counts that element's sites, in the structure's order.", "The formation energy is relative to bcc Ba and fcc Sr (ferromagnetic in r²SCAN, unlike the real metal; the moments lower that metal by about 8 meV per Sr atom)."], "caution": "Some of these results are doubtful; see the notes after them.", "structure": {"cell": {"a": 11.922, "b": 6.93, "c": 8.066, "beta": 119.09}, "sites": [["Ba", "2a", 0, 0, 0], ["Sr", "4i", 0.2015, 0, 0.6038], ["Sr", "4i", 0.4017, 0, 0.2057]], "relaxed_in": "r²SCAN", "before_relaxation": {"source": "a guess, made by putting other elements into another crystal's structure, and relaxing or resizing it with learned potentials", "space_group": "C2/m", "cell": {"a": 11.779, "b": 6.903, "c": 7.956, "beta": 118.39}, "sites": [["Ba", "2a", 0, 0, 0], ["Sr", "4i", 0.2018, 0, 0.6064], ["Sr", "4i", 0.4021, 0, 0.2052]]}}, "values": {"formation_energy_eV_per_atom": -0.017, "energy_above_hull_meV_per_atom": 0, "cohesive_energy_eV_per_atom": 1.86, "band_gap_eV": 0.0, "states_at_fermi_level_per_eV_per_atom": 0.57, "unenhanced_sommerfeld_coefficient_mJ_per_K2_per_mol_of_atoms": 1.33, "density_g_per_cm3": 2.78, "volume_Å3_per_atom": 58.23, "magnetic_order": "none", "kind_of_order_is_decided_in_this_method": false, "dimensions_of_bonding": 3, "is_polar": false, "nearest_neighbours_Å": {"Sr–Sr": 4.15, "Ba–Sr": 4.24}, "neighbours": {"Ba": "14 Sr (8 at 4.24 to 4.26 and 6 at 4.84 to 4.88 Å)", "Sr1": "7 Sr at 4.20 to 4.25 Å and 4 Ba (1 at 4.26, 1 at 4.84 and 2 at 4.88 Å) [3 more Sr at 4.84 to 4.89 Å]", "Sr2": "5 Sr at 4.15 to 4.24 Å and 3 Ba (1 at 4.24 and 2 at 4.25 Å)"}, "lowest_mixture_of_other_formulas": [{"formula": "BaSr17", "space_group": "C2/m", "share_of_atoms": 0.822, "formation_energy_eV_per_atom": -0.006, "structure_is_by_analogy": true}, {"formula": "Ba13Sr2", "space_group": "P-1", "share_of_atoms": 0.178, "formation_energy_eV_per_atom": -0.022, "structure_is_from": "Alexandria"}], "energy_above_that_mixture_meV_per_atom": -8}, "notes_on_the_results": {"notes": ["The crystal's structure is within 0.1 Å of space group R-3m.", "Another structure of this formula, one built by analogy with a form of BaTl₄, in space group C2/m, lies 32 meV per atom above the crystal.", "No moments are counted, by the atomic spheres and the net moment, but the run that gives its energy is spin-polarised, which the real crystal may not be. Its spin density's absolute value adds up to 0.50 μB per atom. Other results here may be for a state without spin. A rougher run with a net moment of 1 μB held in the primitive cell lay 10.8 meV per atom lower, so a state with moments probably lies lower. In the run that had moments, the largest on an atom was 0.09 μB."]}, "run_times": {"relaxation_and_ground_state": ["The learned potential PET-MAD, first guess at the structure, which DFT may not use (5 atoms): 10 s on 4 vCPUs (Intel Xeon).", "r²SCAN single point, 4 runs (5 atoms): from 16 s (5×5×5 k-mesh, light settings) to 59 s (5×5×5 k-mesh, spin-polarised, light settings) on 4 vCPUs (Intel Xeon), summing to 2.5 min.", "r²SCAN relaxation, 4 runs (5 atoms): from 14 s (144 k-points, 5 steps) to 47 s (294 k-points, spin-polarised, 4 steps) on 16 vCPUs (Intel Xeon), summing to 2.2 min.", "r²SCAN single point with band energies, 3 runs (5 atoms, bands at 231 k-points): from 11 s (160 k-points) to 39 s (294 k-points, spin-polarised) on 16 vCPUs (Intel Xeon), summing to 69 s.", "Together these used 64 vCPU-minutes."]}}